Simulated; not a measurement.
{"formula": "Fe2SiO4", "space_group": "Pnma", "property": "Bader charges", "method": {"name": "r²SCAN+U (U = 2.5 eV on Fe), with Bader's analysis of the density", "program": "our DFT code", "known_error": "In our tests on over 100 crystals, our DFT code's and VASP's mean charges of an element differed by 0.01 e in the median, and by about 0.3 e at most, in perchlorates, where our DFT code's match a calculation with all the electrons."}, "notes": ["A Bader charge is not an oxidation state: in a salt it's usually smaller, and in an alloy it also counts how the atoms share the space.", "Our own script averages the atoms' charges, and gives any maximum of the density on a bond between two like atoms of a non-metal or metalloid to those atoms.", "The remaining notes are on the crystal's structure and ground state.", "In our tests on oxides, the gap in r²SCAN with a U missed measured ones by 0.5 eV on average, and was about as often too wide as too narrow.", "r²SCAN+U can choose the wrong magnetic order, or give one to a crystal that really has none."], "caution": "The crystal's structure or ground state is in some doubt; see the notes after the results.", "values": {"mean_charges_e": {"Fe": 1.49, "Si": 3.3, "O": -1.57}, "mean_basin_volumes_Å3": {"Fe": 10.1, "Si": 2.8, "O": 13.6}}, "structure": {"cell": {"a": 10.501, "b": 6.102, "c": 4.833}, "sites": [["Fe", "4a", 0, 0, 0], ["Fe", "4c", 0.22, 0.25, 0.4846], ["Si", "4c", 0.4024, 0.25, 0.9306], ["O", "4c", 0.0461, 0.25, 0.709], ["O", "4c", 0.4087, 0.25, 0.2671], ["O", "8d", 0.1664, 0.5365, 0.291]], "relaxed_in": "r²SCAN+U (U = 2.5 eV on Fe)", "starting_structure": "a measured one from the Crystallography Open Database"}, "ground_state": {"method": "r²SCAN+U", "program": "our DFT code", "energy_above_hull_meV_per_atom": 0, "magnetic_order": "antiferromagnetic"}, "notes_on_the_results": {"notes": ["The remaining notes are on the crystal's structure and ground state.", "The lowest calculated mixture of competing phases rests on the fitted energy of Fe, with which that metal's compounds are usually off by 0.1 eV for each of its atoms, and seldom by over 0.3. Alloys and other metal-rich compounds of Fe are left out in r²SCAN+U, and one of them might lower the mixture."]}, "run_times": {"this_property": ["Our DFT code, r²SCAN+U single point with Bader charges (28 atoms, 120 k-points, spin-polarised): 50 s on 16 vCPUs (AMD EPYC)."]}}